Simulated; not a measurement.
{"formula": "Cs2K4Zn2O5", "space_group": "C2/m", "property": "refractive index and optical absorption", "method": {"name": "r²SCAN by independent particles, moved to HSE06's gap, without excitons, local fields, phonons or spin–orbit coupling", "program": "dft", "known_error": "In our tests on 54 crystals with direct gaps over 1.2 eV, it missed the refractive index measured below the gap by 3% on average, while Abbe numbers were about a quarter too high, and absorption near the edge was often only half the measured."}, "notes": ["The onsets share the error of HSE06's gap. In our tests on 31 oxides and halides of Zn, Cd, Ga, In, Ge, Sn or Sb, HSE06's gap was nearly always narrower than the measured one, by 0.55 eV on average.", "The remaining notes are on the crystal's structure and ground state.", "The gap of an oxide of Zn, Cd, In or tetravalent Sn in r²SCAN is often half the real one."], "structure": {"cell": {"a": 6.947, "b": 11.492, "c": 6.847, "beta": 90.21}, "sites": [["Cs", "4i", 0.3287, 0, 0.3005], ["K", "4g", 0, 0.2316, 0], ["K", "4h", 0, 0.2245, 0.5], ["Zn", "4i", 0.2011, 0, 0.8071], ["O", "2a", 0, 0, 0], ["O", "8j", 0.2079, 0.3548, 0.2717]], "relaxed_in": "r²SCAN", "starting_structure": "a calculated one from the Open Quantum Materials Database"}, "values": {"refractive_index_at_long_wavelengths": 1.76, "electronic_permittivity": 3.11, "refractive_index_at_589_nm": 1.81, "refractive_index_at_589_nm_by_polarisation": {"at 39° from c": 1.76, "along b": 1.84, "at 39° from a": 1.84}, "birefringence_at_long_wavelengths": 0.054, "birefringence_at_589_nm": 0.073, "abbe_number": 19, "onset_of_direct_absorption_at_1_per_μm_eV": 3.21, "onset_above_band_gap_eV": 0.06, "onset_of_direct_absorption_at_10_per_μm_eV": 4.77, "direct_absorption_at_589_nm_per_μm": 0, "efficiency_of_an_ideal_solar_cell_0.5_μm_thick_by_direct_absorption_percent": 2.6}, "ground_state": {"method": "r²SCAN", "program": "dft", "energy_above_hull_meV_per_atom": 0, "magnetic_order": "none"}, "notes_on_the_results": {"notes": ["Every transition is moved up by 0.95 eV, which makes the least direct gap 3.17 eV, as in HSE06. The band gap in HSE06 is 3.14 eV, and without phonons nothing is absorbed between the two.", "The transition across r²SCAN's least direct gap, at Γ, is weak: its Kane energy 2|p|²/m is 0.88 eV, as a mean over polarisations. The first transition at that point whose mean Kane energy is 1 eV or more lies 2.83 eV higher.", "Some polarisation reaches 1 per μm at 3.17 eV, and at 3.93 eV all of them do, a spread of 0.76 eV. The first polarisation lies at 41° from a and the last at 41° from c, 90° apart.", "Up to 10 eV, the mean ε₂, smoothed by 0.1 eV, has peaks of 0.76 at 4.1 eV, 2.3 at 5.5 eV, 3.1 at 6.7 eV and 2.0 at 8.5 eV.", "Sunlight (AM1.5G) offers 1.2 mA/cm² above the band gap of 3.14 eV, of which a film 500 nm thick on a mirror, with no reflection at its front, absorbs 1.0. With only the radiative loss of a perfect absorber with that gap, a film's efficiency would be 2.6%."]}, "run_times": {"this_property": ["HSE06 single point with band energies (13 atoms, 32 k-points, bands at 3 k-points): 9 s on 16 vCPUs (AMD EPYC).", "r²SCAN single point with independent-particle optics (13 atoms, 60 k-points, 30-point k-mesh for the optics, 107 bands, k·p interpolation between the k-points): 52 s on 4 vCPUs (Intel Xeon).", "r²SCAN single point with independent-particle optics (13 atoms, 60 k-points, 1 k-point for the optics, 22 empty bands): 25 s on 4 vCPUs (Intel Xeon).", "Together these used 7.5 vCPU-minutes."]}}